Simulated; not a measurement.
{"material": "amorphous Al₅₀Hf₅₀ oxynitride with 18% N", "nominal_atomic_percent": {"Al": 19.19, "Hf": 19.19, "N": 11.09, "O": 50.53}, "how_its_cells_were_made": "The learned potential PET-MAD-S 1.6 cooled 6 melts of about 99 atoms (starting temperature 3900 to 4400 K) at 86 to 97 K/ps, with its pressure corrected to DFT's, to 45% of their starting temperature, and then to 300 K in a few ps. VASP, in r²SCAN+rVV10 without spin, then relaxed each glass's atoms and volume at 0 K. Springs kept the hot anions from pairing. So fast a quench leaves more disorder than a real glass has, and the composition may really crystallise or unmix.", "cell": "Number 4 of 6. One cell's values scatter about the glass's.", "atoms_in_the_cell": {"Al": 19, "Hf": 19, "N": 11, "O": 50}, "structure": {"method": "A learned potential's quench, last relaxed in r²SCAN+rVV10 by our DFT code.", "cubic_cell_side_angstrom": 10.696, "positions_angstrom": {"Al": [[4.5, 1.59, 7.82], [8.53, 7.9, 3.35], [8.23, 3.17, 0.27], [9.88, 10.14, 2.01], [6.59, 10.62, 7.88], [10.6, 5.07, 6.24], [8.22, 8.06, 6.45], [1.39, 9.03, 0.42], [0.83, 7.4, 2.73], [5.38, 8.08, 6.28], [2.12, 5.68, 4.86], [7.7, 2.63, 7.96], [4.25, 9.98, 0.69], [4.65, 5.91, 4.3], [1.96, 0.47, 9.42], [10.23, 4.05, 8.97], [5.45, 8.25, 2.88], [8.49, 0.65, 10.1], [3.35, 3.59, 2.74]], "Hf": [[3.51, 6.13, 1.27], [7.15, 5.71, 1.64], [7.73, 5.34, 5.45], [5.92, 2.63, 5.26], [10.12, 0.03, 7.29], [7.48, 10.67, 4.52], [4.02, 8.9, 8.76], [2.61, 3.93, 9.96], [10.01, 4.86, 3.06], [3.1, 6.14, 7.85], [7.29, 8.76, 0.24], [2.29, 10.32, 6.07], [0.68, 2.13, 1.13], [0.26, 7.66, 7.97], [5.25, 2.6, 0.31], [1.89, 2.77, 6.57], [3.92, 0.75, 3.22], [9.67, 1.96, 4.6], [10.05, 6.17, 0.07]], "N": [[2.82, 9.78, 10.28], [3.14, 5.37, 3.3], [5.37, 6.69, 1.93], [0.56, 3.97, 10.5], [8.11, 6.94, 0.31], [0.65, 1.22, 6.0], [7.63, 2.08, 4.34], [3.81, 4.01, 1.0], [8.27, 6.08, 3.39], [3.08, 5.95, 9.94], [6.29, 1.63, 7.23]], "O": [[2.31, 2.14, 2.55], [9.46, 1.84, 0.47], [4.62, 0.93, 1.19], [3.94, 9.25, 6.61], [0.43, 5.98, 1.77], [2.54, 10.45, 4.19], [9.27, 8.78, 7.67], [6.7, 9.36, 6.6], [0.64, 6.44, 4.19], [8.49, 3.72, 9.26], [10.07, 8.43, 2.56], [4.42, 2.72, 9.24], [3.62, 5.97, 5.79], [4.96, 10.67, 8.62], [5.92, 4.73, 4.65], [2.12, 7.93, 1.69], [5.3, 8.83, 10.54], [8.69, 10.1, 0.73], [0.69, 10.55, 1.26], [9.01, 4.55, 1.27], [10.46, 2.9, 2.9], [4.84, 7.26, 7.89], [7.48, 9.98, 9.3], [7.42, 3.82, 6.66], [3.86, 2.28, 6.19], [2.6, 4.12, 7.94], [7.14, 8.84, 2.55], [4.62, 2.67, 3.56], [0.26, 7.94, 10.22], [8.73, 0.5, 5.95], [9.34, 0.31, 3.39], [9.34, 6.42, 6.36], [10.21, 5.87, 8.81], [1.39, 4.12, 5.22], [6.85, 6.92, 6.3], [1.23, 6.2, 6.77], [8.86, 1.29, 8.42], [4.37, 9.51, 2.38], [0.36, 10.6, 9.06], [5.51, 0.42, 4.46], [2.25, 7.96, 8.29], [9.54, 4.2, 4.99], [2.09, 1.86, 10.41], [2.68, 0.91, 7.84], [0.77, 9.18, 6.52], [5.14, 7.67, 4.51], [6.67, 3.92, 0.9], [8.47, 8.74, 4.84], [10.69, 3.64, 7.35], [7.08, 1.79, 10.39]]}}, "density": {"method": "The volume that VASP's r²SCAN+rVV10 gave after the learned potential's quench.", "known_error": "It was 4% from the measured density (root mean square) in 45 oxide glasses and dense films.", "g_per_cm3": 6.59}, "thermal_conductivity": {"method": "Calculated by the harmonic theory of Allen and Feldman, in r²SCAN+rVV10 without spin, by our plane-wave PAW DFT code. That relaxed the cell's atoms again at its volume, to 0.003 eV/Å, and found its force constants by perturbation theory, at 500 eV and Γ. They were interpolated to 4×4×4 wavevectors, with the long-ranged forces of the Born charges. A mode's diffusivity sums its couplings to the others by the heat flux, and we gave that sum's delta function a Gaussian's standard deviation of 1.3 meV, which is four spacings of the lower half of the modes. The modes have Bose–Einstein statistics, and the structure is frozen at every temperature. Anharmonicity, the long free paths of sound waves, any electrons' heat and a film's interfaces are left out.", "known_error": "It usually reads low, and it failed its check on films. For about 55 bulk oxide glasses at room temperature, it gave a median 0.8 of the measured value, and 0.65 to 1.1 for eight in ten. About a quarter of those were measured as diffusivities, which we multiplied by our own heat capacities. For 19 oxide and nitride films the median was 0.8 too, but that range was 0.5 to 1.6, and it predicted the changes between one laboratory's films no better than assuming none. In–Zn and In–Ga–Zn oxides read 0.45 to 0.75, and no oxide of Hf or Zr could be checked. Other temperatures are nearly unchecked, and the cold values can be much lower still, as Si₃N₄'s was at 100 K.", "at_300_k_w_per_m_k": 0.809, "along_x_y_and_z_at_300_k_w_per_m_k": [0.841, 0.771, 0.814], "by_temperature_w_per_m_k": {"100 K": 0.354, "150 K": 0.511, "200 K": 0.638, "250 K": 0.735, "300 K": 0.809, "400 K": 0.905, "500 K": 0.961, "600 K": 0.996}}, "dielectric_response": {"method": "Perturbation theory in r²SCAN+rVV10 by our DFT code, on a shifted 2×2×2 mesh, with the ions' part from the harmonic modes at Γ. One soft mode can dominate that part in a cell.", "known_error": "These weren't themselves checked against measurements. In 356 oxide cells both constants were a median 2% above those of a method in VASP, whose static constant erred by about 25% against measured oxides. That one was 1.6 to 1.8 times too high for five of nine films with much La or Zr, and only 0.4 to 0.6 of the four highest measured constants, those of Nb₂O₅, SrTa₂O₆, LaLuO₃ and a bismuth borate.", "electronic_dielectric_constant": 3.94, "static_dielectric_constant": 13.5, "mean_born_charges_e": {"Al": 2.89, "Hf": 4.58, "N": -2.72, "O": -2.24}}, "run_times": ["r²SCAN+rVV10 relaxation, perturbation theory with a field and Allen–Feldman sums in our DFT code (99 atoms): 725 s on 16 vCPUs (AMD EPYC)."]}